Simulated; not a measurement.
{"material": "amorphous Sc₀.₇Hf₀.₃O₁.₆₅ on monolayer WS₂", "family": "amorphous insulators on monolayer channels", "design": {"channel": "WS2", "host": "Sc", "guest": "Hf", "share": 0.3, "nitrogen": 0}, "what": "one cell of amorphous Sc₀.₇Hf₀.₃O₁.₆₅", "formula": "Hf12Sc28O66", "method": "Quenched from the melt with the learned potential PET-MAD, which also gave the vibrations, and relaxed with its cell in r²SCAN (our DFT code). The gap with vibrations is from one snapshot, so its difference from the gap at rest is noisy. A gap is at Γ. It passes over one filled level for every 20 anions, and up to as many empty ones that are spread over fewer than ten atoms. Our DFT code is version 0.2.0, and VASP is version 6.6.1, in our patched build r10. PET-MAD gives forces in two ways, as the gradient of its energy and by a quicker direct prediction, which needn't agree with it. This cell was quenched with the gradient, and the glasses in the method's own check against measurements with the direct forces. The optical permittivity is from r²SCAN in VASP.", "check_against_measurements": {"summary": "This method failed its check, against 20 barriers for holes by photoemission on MoS₂ and WS₂ of one or more layers. A change of insulator was 1.31 eV off (root mean square), where 0.5 was allowed and predicting no change gives 1.28. The values were 1.0 eV off, and the worst, one each of TiO₂ and ZnO, 2.5 eV. Three changes of channel on silica were 0.95 eV off, against 0.57. Six conduction edges by internal photoemission were from 0.4 eV too low to 1.4 eV too high. These figures are from before hydrogen was tethered to the anions in the melt. The channel's gap, which the barrier for electrons subtracts, is unchecked, as are the density, the permittivity and the bonds.", "properties": {}}, "caveats": ["By our own rule, a cell is partly crystallised if its cations' strongest Bragg peak is over half a perfect crystal's. Glassy ones have 0.15 to 0.4 of it, and some lie between.", "The hybrid's gaps of these glasses can miss those of real films by about 2 eV either way. Silica's is 9.9 eV against a measured 8.9 (Afanas'ev and Stesmans, 2000)."], "quench_ps": 14.4, "partly_crystallised": false, "density_g_cm3": 5.486, "optical_permittivity_zz": 4.059, "gap_ev": {"r2scan": 4.432, "hse06": 5.587, "dielectric_dependent_pbe0": 6.31, "dielectric_dependent_pbe0_with_vibrations": 6.056}, "cations": {"Hf": {"anions_around": 6.083, "median_bond_angstrom": 2.106}, "Sc": {"anions_around": 5.893, "median_bond_angstrom": 2.102}}, "largest_force_left_ev_angstrom": 0.055, "structure_from_learned_potential": {"lattice_angstrom": [[11.035, 0.0, 0.0], [0.0, 11.035, 0.0], [0.0, 0.0, 11.035]], "sites_fractional": [["O", 0.6468, 0.7817, 0.3521], ["O", 0.7226, 0.5869, 0.4053], ["O", 0.4822, 0.5725, 0.515], ["O", 0.3582, 0.1821, 0.7677], ["O", 0.7142, 0.8642, 0.1168], ["O", 0.5533, 0.0877, 0.2091], ["Sc", 0.8906, 0.2111, 0.1737], ["Sc", 0.5564, 0.9193, 0.4306], ["Sc", 0.2457, 0.0103, 0.463], ["O", 0.7014, 0.6236, 0.1359], ["Sc", 0.3711, 0.1111, 0.2131], ["O", 0.2073, 0.1576, 0.3281], ["O", 0.8787, 0.7871, 0.4312], ["Sc", 0.088, 0.4958, 0.607], ["Sc", 0.4184, 0.0453, 0.8896], ["O", 0.4181, 0.3158, 0.5266], ["Hf", 0.5858, 0.744, 0.0501], ["Sc", 0.1105, 0.0222, 0.2261], ["O", 0.9892, 0.3389, 0.6448], ["O", 0.588, 0.4092, 0.372], ["Hf", 0.5689, 0.4169, 0.5676], ["Hf", 0.5375, 0.6248, 0.3454], ["Sc", 0.8394, 0.6779, 0.8249], ["O", 0.7661, 0.3693, 0.5384], ["O", 0.9935, 0.5744, 0.477], ["O", 0.7496, 0.2267, 0.3408], ["Sc", 0.8089, 0.7178, 0.2606], ["O", 0.7368, 0.3732, 0.1737], ["O", 0.2339, 0.6941, 0.1029], ["O", 0.195, 0.6719, 0.6242], ["Hf", 0.7621, 0.1702, 0.5152], ["O", 0.5698, 0.8156, 0.5863], ["O", 0.9637, 0.3385, 0.3235], ["O", 0.6557, 0.7204, 0.8789], ["Sc", 0.8861, 0.9286, 0.0744], ["O", 0.0332, 0.0485, 0.8153], ["Hf", 0.3225, 0.3475, 0.8159], ["O", 0.9192, 0.8153, 0.9135], ["O", 0.4875, 0.4136, 0.7537], ["Hf", 0.101, 0.3792, 0.0326], ["O", 0.9458, 0.7784, 0.1601], ["O", 0.0079, 0.5541, 0.0112], ["O", 0.95, 0.5644, 0.7289], ["Sc", 0.0748, 0.5212, 0.319], ["Sc", 0.6363, 0.0273, 0.0579], ["Hf", 0.7948, 0.4227, 0.3519], ["Hf", 0.1513, 0.0879, 0.9558], ["O", 0.3858, 0.5316, 0.2831], ["O", 0.0146, 0.8821, 0.6314], ["O", 0.944, 0.1397, 0.4887], ["Sc", 0.0687, 0.7356, 0.0226], ["O", 0.7776, 0.2926, 0.8146], ["Sc", 0.2584, 0.6174, 0.7972], ["Sc", 0.5668, 0.564, 0.8247], ["O", 0.2691, 0.4753, 0.949], ["O", 0.5163, 0.9014, 0.9668], ["O", 0.7211, 0.0034, 0.4615], ["O", 0.5665, 0.1564, 0.9427], ["O", 0.7828, 0.7975, 0.695], ["O", 0.4253, 0.6791, 0.7572], ["O", 0.6847, 0.5448, 0.6691], ["O", 0.1894, 0.4422, 0.1772], ["Sc", 0.345, 0.3773, 0.3705], ["Hf", 0.3434, 0.5556, 0.1046], ["O", 0.9292, 0.0321, 0.2491], ["O", 0.285, 0.9494, 0.2584], ["O", 0.078, 0.1868, 0.1096], ["O", 0.4894, 0.5777, 0.9919], ["Sc", 0.0628, 0.7491, 0.4899], ["O", 0.4188, 0.771, 0.4029], ["Hf", 0.8313, 0.4972, 0.0656], ["Sc", 0.5966, 0.2689, 0.241], ["O", 0.9247, 0.3414, 0.0438], ["Sc", 0.3863, 0.7318, 0.5813], ["O", 0.1604, 0.6834, 0.348], ["O", 0.8012, 0.0997, 0.0657], ["O", 0.7686, 0.5184, 0.8941], ["O", 0.4291, 0.0543, 0.4537], ["Sc", 0.1672, 0.8768, 0.7327], ["O", 0.8974, 0.546, 0.2434], ["O", 0.1607, 0.2701, 0.8945], ["Sc", 0.0885, 0.2489, 0.4282], ["O", 0.531, 0.0254, 0.7315], ["Sc", 0.0178, 0.1603, 0.669], ["O", 0.2902, 0.8924, 0.5973], ["O", 0.8295, 0.0971, 0.6792], ["O", 0.7312, 0.9804, 0.8592], ["O", 0.46, 0.7127, 0.1807], ["O", 0.1557, 0.7433, 0.8602], ["Sc", 0.8894, 0.9373, 0.7633], ["Sc", 0.7317, 0.7242, 0.5321], ["Sc", 0.61, 0.8619, 0.7686], ["Hf", 0.8311, 0.426, 0.7136], ["O", 0.1744, 0.4105, 0.443], ["Hf", 0.6765, 0.1464, 0.7981], ["O", 0.0822, 0.948, 0.0579], ["O", 0.6141, 0.2189, 0.6246], ["O", 0.3183, 0.1085, 0.0404], ["O", 0.2323, 0.4506, 0.7105], ["O", 0.1702, 0.1413, 0.5708], ["Sc", 0.4411, 0.1494, 0.6095], ["Sc", 0.9134, 0.9656, 0.4175], ["O", 0.0916, 0.9266, 0.3968], ["Sc", 0.2948, 0.7724, 0.2655], ["O", 0.2571, 0.9749, 0.8551], ["O", 0.416, 0.286, 0.2334]]}, "structure_after_r2scan": {"lattice_angstrom": [[10.824, 0.083, 0.184], [0.083, 11.249, -0.035], [0.184, -0.035, 11.083]], "sites_fractional": [["O", 0.6494, 0.7863, 0.3454], ["O", 0.7109, 0.5818, 0.402], ["O", 0.4682, 0.5585, 0.4999], ["O", 0.3556, 0.1864, 0.7728], ["O", 0.7069, 0.8742, 0.1078], ["O", 0.5502, 0.0982, 0.1956], ["Sc", 0.8982, 0.203, 0.179], ["Sc", 0.5636, 0.9145, 0.4417], ["Sc", 0.2475, 0.0019, 0.4608], ["O", 0.7007, 0.6356, 0.1374], ["Sc", 0.3643, 0.1165, 0.2121], ["O", 0.1948, 0.1384, 0.3297], ["O", 0.8785, 0.7786, 0.439], ["Sc", 0.0942, 0.4891, 0.5999], ["Sc", 0.4166, 0.05, 0.8887], ["O", 0.4086, 0.3207, 0.5525], ["Hf", 0.5841, 0.7552, 0.0483], ["Sc", 0.109, 0.0097, 0.2251], ["O", 0.9956, 0.3339, 0.6389], ["O", 0.5877, 0.3779, 0.394], ["Hf", 0.5698, 0.4126, 0.5763], ["Hf", 0.5345, 0.6396, 0.3375], ["Sc", 0.8506, 0.6755, 0.8357], ["O", 0.7715, 0.3666, 0.5392], ["O", 0.9872, 0.5685, 0.4781], ["O", 0.759, 0.2237, 0.3324], ["Sc", 0.8148, 0.7116, 0.2687], ["O", 0.7175, 0.3869, 0.1798], ["O", 0.2294, 0.7051, 0.1033], ["O", 0.1958, 0.6575, 0.613], ["Hf", 0.7658, 0.1693, 0.5065], ["O", 0.5747, 0.8022, 0.5898], ["O", 0.9677, 0.34, 0.3305], ["O", 0.6581, 0.7224, 0.8783], ["Sc", 0.8837, 0.93, 0.0867], ["O", 0.0329, 0.052, 0.8143], ["Hf", 0.3237, 0.3511, 0.8161], ["O", 0.9163, 0.823, 0.9154], ["O", 0.495, 0.4145, 0.7635], ["Hf", 0.0958, 0.4181, 0.0184], ["O", 0.946, 0.7777, 0.1629], ["O", 0.9919, 0.5715, 0.9931], ["O", 0.9551, 0.559, 0.7285], ["Sc", 0.0732, 0.5128, 0.3188], ["Sc", 0.6386, 0.0351, 0.0463], ["Hf", 0.7922, 0.419, 0.3526], ["Hf", 0.1451, 0.0975, 0.9605], ["O", 0.4175, 0.5206, 0.2604], ["O", 0.0149, 0.8961, 0.6219], ["O", 0.9517, 0.1351, 0.4843], ["Sc", 0.0716, 0.7531, 0.0184], ["O", 0.7778, 0.2916, 0.8044], ["Sc", 0.2497, 0.6173, 0.7906], ["Sc", 0.569, 0.5676, 0.8274], ["O", 0.2717, 0.4928, 0.9413], ["O", 0.5148, 0.9044, 0.957], ["O", 0.7246, 0.004, 0.4635], ["O", 0.5652, 0.1604, 0.9345], ["O", 0.7921, 0.7911, 0.6997], ["O", 0.4216, 0.6686, 0.7528], ["O", 0.6857, 0.5462, 0.6628], ["O", 0.1841, 0.4596, 0.164], ["Sc", 0.3701, 0.4004, 0.3932], ["Hf", 0.3437, 0.5677, 0.1024], ["O", 0.9252, 0.0161, 0.2596], ["O", 0.2948, 0.9513, 0.2509], ["O", 0.0701, 0.1614, 0.1211], ["O", 0.4938, 0.587, 0.9937], ["Sc", 0.0674, 0.7367, 0.4905], ["O", 0.4147, 0.7708, 0.4042], ["Hf", 0.8161, 0.498, 0.0686], ["Sc", 0.5917, 0.2657, 0.2475], ["O", 0.9317, 0.3518, 0.062], ["Sc", 0.3836, 0.7227, 0.5804], ["O", 0.1657, 0.6665, 0.3486], ["O", 0.8074, 0.1003, 0.0677], ["O", 0.7643, 0.5158, 0.8927], ["O", 0.4308, 0.0473, 0.4568], ["Sc", 0.1656, 0.8943, 0.7358], ["O", 0.8959, 0.5411, 0.2406], ["O", 0.1598, 0.2822, 0.9094], ["Sc", 0.0957, 0.2483, 0.4298], ["O", 0.5295, 0.0256, 0.7244], ["Sc", 0.0163, 0.1556, 0.6651], ["O", 0.288, 0.8829, 0.598], ["O", 0.8294, 0.0943, 0.6725], ["O", 0.727, 0.9862, 0.8542], ["O", 0.4519, 0.7236, 0.1799], ["O", 0.1524, 0.7525, 0.8482], ["Sc", 0.8884, 0.9368, 0.7655], ["Sc", 0.7362, 0.7066, 0.5462], ["Sc", 0.611, 0.8649, 0.7715], ["Hf", 0.8346, 0.4252, 0.7099], ["O", 0.1825, 0.4098, 0.4385], ["Hf", 0.674, 0.1487, 0.7857], ["O", 0.0834, 0.9425, 0.0528], ["O", 0.6115, 0.2182, 0.6182], ["O", 0.314, 0.1154, 0.0394], ["O", 0.2276, 0.448, 0.7142], ["O", 0.1807, 0.1349, 0.5727], ["Sc", 0.4305, 0.1503, 0.6084], ["Sc", 0.9219, 0.9534, 0.4333], ["O", 0.1038, 0.9013, 0.3895], ["Sc", 0.2848, 0.7803, 0.2674], ["O", 0.2554, 0.9822, 0.8575], ["O", 0.4066, 0.2801, 0.2666]]}, "run_times": ["r²SCAN and HSE06 on the channel in our DFT code, 2 runs (3 to 12 atoms): 22 to 28 s each on 16 vCPUs (AMD EPYC, Intel Xeon).", "melt and quench of the film with PET-MAD, 16 runs (126 atoms): 1,085 to 2,797 s each on 4 vCPUs (AMD EPYC, Intel Xeon).", "relaxation of the sheet on the film with PET-MAD and D3, 16 runs (162 atoms): 327 to 798 s each on 4 vCPUs (AMD EPYC, Intel Xeon).", "r²SCAN+rVV10 relaxation of the stack in our DFT code, 16 runs (162 atoms): 75 to 151 s each on 16 vCPUs (AMD EPYC, Intel Xeon).", "melt, quench and vibrations of the glass with PET-MAD, on its energy's gradient, 6 runs (106 atoms): 1,701 to 3,241 s each on 4 vCPUs (AMD EPYC, Intel Xeon).", "r²SCAN relaxation of the glass in our DFT code, 6 runs (106 atoms): 97 to 909 s each on 16 vCPUs (AMD EPYC, Intel Xeon).", "levels of the glass in our DFT code, once with HSE06 and twice with dielectric-dependent PBE0, 6 runs (106 atoms): 314 to 906 s each on 16 vCPUs (AMD EPYC, Intel Xeon)."]}